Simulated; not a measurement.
{"formula": "Ba3Al2N4", "space_group": "C2/c", "property": "Bader charges", "method": {"name": "r²SCAN, with Bader's analysis of the density", "program": "our DFT code", "known_error": "In our tests on over 100 crystals, our DFT code's and VASP's mean charges of an element differed by 0.01 e in the median, and by about 0.3 e at most, in perchlorates, where our DFT code's match a calculation with all the electrons."}, "notes": ["A Bader charge is not an oxidation state: in a salt it's usually smaller, and in an alloy it also counts how the atoms share the space.", "Our own script averages the atoms' charges, and gives any maximum of the density on a bond between two like atoms of a non-metal or metalloid to those atoms.", "The remaining notes are on the crystal's structure and ground state.", "The gap in r²SCAN is typically 20 to 30% too narrow, by our tests."], "caution": "The crystal's structure or ground state is in some doubt; see the notes after the results.", "structure": {"cell": {"a": 11.891, "b": 8.98, "c": 5.905, "beta": 93.45}, "sites": [["Ba", "4e", 0, 0.1007, 0.25], ["Ba", "8f", 0.1244, 0.3622, 0.5726], ["Al", "8f", 0.2138, 0.1181, 0.9362], ["N", "8f", 0.1352, 0.2977, 0.0196], ["N", "8f", 0.1871, 0.0514, 0.629]], "relaxed_in": "r²SCAN", "starting_structure": "a guess, made by putting other elements into a known structure and scaling its cell"}, "values": {"mean_charges_e": {"Ba": 1.34, "Al": 2.43, "N": -2.22}, "mean_basin_volumes_Å3": {"Ba": 24.3, "Al": 4.1, "N": 19.1}}, "ground_state": {"method": "r²SCAN", "program": "our DFT code", "energy_above_hull_meV_per_atom": 91, "magnetic_order": "none"}, "notes_on_the_results": {"notes": ["The remaining notes are on the crystal's structure and ground state.", "The crystal's relaxation moved far from the starting structure.", "The crystal lies 91 meV per atom above another structure of this formula, one from the Materials Project in space group Pnna."]}, "run_times": {"this_property": ["Our DFT code, r²SCAN single point with Bader charges (18 atoms, 147 k-points): 10 s on 16 vCPUs (AMD EPYC)."]}}